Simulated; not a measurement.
{"series": "Hf in elemental metals, on the host's site", "what_changes": "the host", "about": "These values are gathered from the members' own records, and the series may have further members that aren't given here. A pair of members is compared in the methods that have both. The methods disagree on it if two put it in opposite orders, each by more than any stated margin, and it's otherwise too close to tell if one is within that margin. Signs are counted likewise. A percentage is null where the mean size is within the margin. Agreement between methods doesn't show that they're right.", "quantities": [{"quantity": "the solution energy from the guest's element, with the replaced atom going to its own pure element, in eV", "methods_and_checks": [{"for": ["Al", "Ti", "Cu", "Zr", "Nb", "Mo", "Ru", "Rh", "Ag", "Ta", "W", "β-W", "Re", "Os", "Ir", "Au"], "about": "Calculated in the DFT code at 0 K, at r²SCAN's structures, which began from a learned potential's search. The other methods are single points. These solution energies haven't been checked against measurements."}, {"for": ["V", "Co", "fcc Co", "Ni", "Pd", "Pt"], "about": "The other methods are single points. These solution energies haven't been checked against measurements."}], "members": [{"member": "Al", "r²SCAN": -0.9, "PBEsol": -0.86, "RPBE": -0.77, "optB86b-vdW": -0.82}, {"member": "Ti", "r²SCAN": 0.16, "PBEsol": 0.15, "RPBE": 0.16, "optB86b-vdW": 0.15}, {"member": "V"}, {"member": "Co"}, {"member": "fcc Co"}, {"member": "Ni"}, {"member": "Cu", "r²SCAN": 0.33, "PBEsol": 0.3, "RPBE": 0.27, "optB86b-vdW": 0.24}, {"member": "Zr", "r²SCAN": 0.01, "PBEsol": 0.0, "RPBE": 0.0, "optB86b-vdW": 0.0}, {"member": "Nb", "r²SCAN": 0.25, "PBEsol": 0.23, "RPBE": 0.26, "optB86b-vdW": 0.23}, {"member": "Mo", "r²SCAN": -0.4, "PBEsol": -0.41, "RPBE": -0.32, "optB86b-vdW": -0.43}, {"member": "Ru", "r²SCAN": -0.7, "PBEsol": -0.54, "RPBE": -0.57, "optB86b-vdW": -0.63}, {"member": "Rh", "r²SCAN": -2.61, "PBEsol": -2.32, "RPBE": -2.36, "optB86b-vdW": -2.44}, {"member": "Pd"}, {"member": "Ag", "r²SCAN": 0.61, "PBEsol": -0.14, "RPBE": 0.6, "optB86b-vdW": 0.21}, {"member": "Ta", "r²SCAN": 0.45, "PBEsol": 0.41, "RPBE": 0.44, "optB86b-vdW": 0.4}, {"member": "W", "r²SCAN": -0.15, "PBEsol": -0.24, "RPBE": -0.1, "optB86b-vdW": -0.27}, {"member": "β-W", "r²SCAN": 0.11, "PBEsol": 0.11, "RPBE": 0.16, "optB86b-vdW": 0.07}, {"member": "Re", "r²SCAN": 0.84, "PBEsol": 0.87, "RPBE": 0.86, "optB86b-vdW": 0.77}, {"member": "Os", "r²SCAN": -0.43, "PBEsol": -0.28, "RPBE": -0.28, "optB86b-vdW": -0.43}, {"member": "Ir", "r²SCAN": -2.66, "PBEsol": -2.46, "RPBE": -2.42, "optB86b-vdW": -2.55}, {"member": "Pt"}, {"member": "Au", "r²SCAN": -1.71, "PBEsol": -2.02, "RPBE": -1.55, "optB86b-vdW": -1.84}]}, {"quantity": "the migration barrier of the guest and a vacancy as a pair, along the easiest direction, in eV", "methods_and_checks": [{"for": ["Al", "Ti", "Cu", "Zr", "Nb", "Mo", "Ru", "Rh", "Ag", "Ta", "W", "β-W", "Re", "Os", "Ir", "Au"], "about": "Calculated in the DFT code at 0 K, at r²SCAN's structures, which began from a learned potential's search. The other methods are single points. In metals, solutes' activation energies by vacancies were on average 6% off the measured ones, and their differences 74%. That misses our mark for the differences."}, {"for": ["V", "Co", "fcc Co", "Ni", "Pd", "Pt"], "about": "The other methods are single points. In metals, solutes' activation energies by vacancies were on average 6% off the measured ones, and their differences 74%. That misses our mark for the differences."}], "members": [{"member": "Al", "r²SCAN": 1.55, "PBEsol": 1.42, "RPBE": 1.33, "optB86b-vdW": 1.38}, {"member": "Ti", "note": "Its own record lists a doubt.", "r²SCAN": 0.51, "PBEsol": 0.53, "RPBE": 0.55, "optB86b-vdW": 0.53}, {"member": "V"}, {"member": "Co"}, {"member": "fcc Co"}, {"member": "Ni"}, {"member": "Cu", "r²SCAN": 0.7, "PBEsol": 0.71, "RPBE": 0.57, "optB86b-vdW": 0.63}, {"member": "Zr", "r²SCAN": 0.95, "PBEsol": 0.73, "RPBE": 0.85, "optB86b-vdW": 0.75}, {"member": "Nb", "r²SCAN": 0.64, "PBEsol": 0.65, "RPBE": 0.6, "optB86b-vdW": 0.64}, {"member": "Mo", "r²SCAN": 1.42, "PBEsol": 1.31, "RPBE": 1.27, "optB86b-vdW": 1.26}, {"member": "Ru", "r²SCAN": 2.28, "PBEsol": 2.36, "RPBE": 2.09, "optB86b-vdW": 2.22}, {"member": "Rh", "r²SCAN": 1.81, "PBEsol": 2.0, "RPBE": 1.66, "optB86b-vdW": 1.83}, {"member": "Pd"}, {"member": "Ag", "r²SCAN": 0.94, "PBEsol": 1.0, "RPBE": 0.94, "optB86b-vdW": 0.97}, {"member": "Ta", "r²SCAN": 0.79, "PBEsol": 0.83, "RPBE": 0.73, "optB86b-vdW": 0.81}, {"member": "W", "r²SCAN": 1.91, "PBEsol": 1.79, "RPBE": 1.7, "optB86b-vdW": 1.75}, {"member": "β-W", "r²SCAN": 3.75, "PBEsol": 3.53, "RPBE": 3.53, "optB86b-vdW": 3.45}, {"member": "Re", "r²SCAN": 1.68, "PBEsol": 1.76, "RPBE": 1.6, "optB86b-vdW": 1.7}, {"member": "Os", "r²SCAN": 3.17, "PBEsol": 3.2, "RPBE": 2.94, "optB86b-vdW": 3.03}, {"member": "Ir", "r²SCAN": 2.54, "PBEsol": 2.67, "RPBE": 2.34, "optB86b-vdW": 2.46}, {"member": "Pt"}, {"member": "Au", "r²SCAN": 1.44, "PBEsol": 1.5, "RPBE": 1.38, "optB86b-vdW": 1.46}]}, {"quantity": "the activation energy with equilibrium vacancies, in eV", "methods_and_checks": [{"for": ["Al", "Ti", "Cu", "Zr", "Nb", "Mo", "Ru", "Rh", "Ag", "Ta", "W", "β-W", "Re", "Os", "Ir", "Au"], "about": "Calculated in the DFT code at 0 K, at r²SCAN's structures, which began from a learned potential's search. The other methods are single points. In metals, solutes' activation energies by vacancies were on average 6% off the measured ones, and their differences 74%. That misses our mark for the differences."}, {"for": ["V", "Co", "fcc Co", "Ni", "Pd", "Pt"], "about": "The other methods are single points. In metals, solutes' activation energies by vacancies were on average 6% off the measured ones, and their differences 74%. That misses our mark for the differences."}], "members": [{"member": "Al", "r²SCAN": 2.16, "PBEsol": 2.01, "RPBE": 1.78, "optB86b-vdW": 1.81}, {"member": "Ti", "note": "Its own record lists a doubt.", "r²SCAN": 2.74, "PBEsol": 2.64, "RPBE": 2.54, "optB86b-vdW": 2.61}, {"member": "V"}, {"member": "Co"}, {"member": "fcc Co"}, {"member": "Ni"}, {"member": "Cu", "r²SCAN": 1.63, "PBEsol": 1.71, "RPBE": 1.39, "optB86b-vdW": 1.57}, {"member": "Zr", "r²SCAN": 3.23, "PBEsol": 2.9, "RPBE": 2.89, "optB86b-vdW": 2.91}, {"member": "Nb", "r²SCAN": 3.08, "PBEsol": 3.15, "RPBE": 2.88, "optB86b-vdW": 3.09}, {"member": "Mo", "r²SCAN": 4.44, "PBEsol": 4.22, "RPBE": 3.96, "optB86b-vdW": 4.08}, {"member": "Ru", "r²SCAN": 4.75, "PBEsol": 5.02, "RPBE": 4.39, "optB86b-vdW": 4.79}, {"member": "Rh", "r²SCAN": 3.56, "PBEsol": 4.01, "RPBE": 3.29, "optB86b-vdW": 3.73}, {"member": "Pd"}, {"member": "Ag", "r²SCAN": 1.75, "PBEsol": 2.05, "RPBE": 1.54, "optB86b-vdW": 1.92}, {"member": "Ta", "r²SCAN": 3.53, "PBEsol": 3.69, "RPBE": 3.27, "optB86b-vdW": 3.6}, {"member": "W", "r²SCAN": 5.41, "PBEsol": 5.13, "RPBE": 4.84, "optB86b-vdW": 4.97}, {"member": "β-W", "r²SCAN": 6.94, "PBEsol": 6.71, "RPBE": 6.43, "optB86b-vdW": 6.52}, {"member": "Re", "r²SCAN": 4.39, "PBEsol": 4.72, "RPBE": 4.23, "optB86b-vdW": 4.54}, {"member": "Os", "r²SCAN": 6.04, "PBEsol": 6.28, "RPBE": 5.63, "optB86b-vdW": 5.98}, {"member": "Ir", "r²SCAN": 4.17, "PBEsol": 4.53, "RPBE": 3.8, "optB86b-vdW": 4.21}, {"member": "Pt"}, {"member": "Au", "r²SCAN": 1.8, "PBEsol": 2.13, "RPBE": 1.59, "optB86b-vdW": 2.02}]}, {"quantity": "the binding energy of the lowest pair of the guest and a vacancy, positive where they attract, in eV", "methods_and_checks": [{"for": ["Al", "Ti", "Cu", "Zr", "Nb", "Mo", "Ru", "Rh", "Ag", "Ta", "W", "β-W", "Re", "Os", "Ir", "Au"], "about": "Calculated in the DFT code at 0 K, at r²SCAN's structures, which began from a learned potential's search. The other methods are single points. In metals, solutes' activation energies by vacancies were on average 6% off the measured ones, and their differences 74%. That misses our mark for the differences."}, {"for": ["V", "Co", "fcc Co", "Ni", "Pd", "Pt"], "about": "The other methods are single points. In metals, solutes' activation energies by vacancies were on average 6% off the measured ones, and their differences 74%. That misses our mark for the differences."}], "members": [{"member": "Al", "r²SCAN": 0.12, "PBEsol": 0.1, "RPBE": 0.09, "optB86b-vdW": 0.09}, {"member": "Ti", "note": "Its own record lists a doubt.", "r²SCAN": 0.1, "PBEsol": 0.1, "RPBE": 0.09, "optB86b-vdW": 0.1}, {"member": "V"}, {"member": "Co"}, {"member": "fcc Co"}, {"member": "Ni"}, {"member": "Cu", "r²SCAN": 0.22, "PBEsol": 0.25, "RPBE": 0.15, "optB86b-vdW": 0.19}, {"member": "Zr", "r²SCAN": 0.01, "PBEsol": 0.01, "RPBE": 0.01, "optB86b-vdW": 0.01}, {"member": "Nb", "r²SCAN": 0.35, "PBEsol": 0.36, "RPBE": 0.34, "optB86b-vdW": 0.34}, {"member": "Mo", "r²SCAN": 0.09, "PBEsol": 0.07, "RPBE": 0.1, "optB86b-vdW": 0.07}, {"member": "Ru", "r²SCAN": 0.35, "PBEsol": 0.38, "RPBE": 0.35, "optB86b-vdW": 0.36}, {"member": "Rh", "r²SCAN": 0.1, "PBEsol": 0.16, "RPBE": 0.13, "optB86b-vdW": 0.14}, {"member": "Pd"}, {"member": "Ag", "r²SCAN": 0.03, "PBEsol": -0.06, "RPBE": 0.03, "optB86b-vdW": -0.01}, {"member": "Ta", "r²SCAN": 0.43, "PBEsol": 0.42, "RPBE": 0.4, "optB86b-vdW": 0.4}, {"member": "W", "r²SCAN": 0.11, "PBEsol": 0.07, "RPBE": 0.11, "optB86b-vdW": 0.06}, {"member": "β-W", "r²SCAN": 0.57, "PBEsol": 0.57, "RPBE": 0.58, "optB86b-vdW": 0.54}, {"member": "Re", "r²SCAN": 0.54, "PBEsol": 0.54, "RPBE": 0.51, "optB86b-vdW": 0.49}, {"member": "Os", "r²SCAN": 0.4, "PBEsol": 0.4, "RPBE": 0.39, "optB86b-vdW": 0.36}, {"member": "Ir", "r²SCAN": 0.03, "PBEsol": -0.02, "RPBE": 0.02, "optB86b-vdW": 0.0}, {"member": "Pt"}, {"member": "Au", "r²SCAN": 0.07, "PBEsol": 0.03, "RPBE": 0.07, "optB86b-vdW": 0.05}]}]}